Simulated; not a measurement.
{"formula": "Ti4Fe", "space_group": "I4/mmm", "property": "Bader charges", "method": {"name": "r²SCAN, with Bader's analysis of the density", "program": "our DFT code", "known_error": "In our tests on over 100 crystals, our DFT code's and VASP's mean charges of an element differed by 0.01 e in the median, and by about 0.3 e at most, in perchlorates, where our DFT code's match a calculation with all the electrons."}, "notes": ["Sites are numbered by element in the order of the structure's list, and are given only where an element's atoms differ by 0.05 e or more.", "A Bader charge is not an oxidation state: in a salt it's usually smaller, and in an alloy it also counts how the atoms share the space.", "Our own script averages the atoms' charges, and gives any maximum of the density on a bond between two like atoms of a non-metal or metalloid to those atoms.", "Electrons between the atoms, as in an electride, count as an atom's unless the density has a maximum there.", "The remaining notes are on the crystal's structure and ground state.", "Another structure of this formula, one from Alexandria in space group I4/m, lies 19 meV per atom below the crystal.", "r²SCAN puts the magnetic metals Cr, Fe and Co too low in energy beside many of their compounds, so one that has been made can seem unstable, most of all where that element is among its competing phases."], "caution": "The crystal's structure or ground state is in some doubt; see the notes after the results.", "structure": {"cell": {"a": 2.967, "c": 17.517}, "sites": [["Ti", "4e", 0, 0, 0.1921], ["Ti", "4e", 0, 0, 0.4168], ["Fe", "2a", 0, 0, 0]], "relaxed_in": "r²SCAN", "starting_structure": "a calculated one from the Alexandria database"}, "values": {"mean_charges_e": {"Ti": 0.39, "Fe": -1.57}, "charges_of_unlike_sites_e": {"Ti1": -0.01, "Ti2": 0.79}, "mean_basin_volumes_Å3": {"Ti": 14.8, "Fe": 17.9}}, "ground_state": {"method": "r²SCAN", "program": "our DFT code", "energy_above_hull_meV_per_atom": 61, "magnetic_order": "antiferromagnetic", "kind_of_order_is_decided_in_this_method": false}, "notes_on_the_results": {"notes": ["The remaining notes are on the crystal's structure and ground state.", "The magnetic order is undecided, since the lowest states are too close to rank with confidence. DFT often gives a metal weak moments that the real one lacks, so this one's may not be real."]}, "run_times": {"this_property": ["Our DFT code, r²SCAN single point with Bader charges (10 atoms, 576 k-points, spin-polarised): 68 s on 16 vCPUs (Intel Xeon)."]}}